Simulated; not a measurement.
{"formula": "LaCoGe3", "space_group": "I4mm", "property": "relaxed structure and ground state", "method": {"name": "revPBE", "program": "dft", "in_general": "The crystal is relaxed with density functional theory in a plane-wave PAW code, using revPBE, a GGA functional, with spin. DFT starts from a learned potential's guess (PET-MAD or PET-OMat) where that lies near the starting structure, and from the starting structure too where the guess goes far. A few collinear magnetic orders are tried wherever a moment survives, and the relaxation keeps the starting symmetry unless such an order lowers it. All this is at 0 K, for perfectly ordered crystals, without zero-point energy, spin–orbit coupling, a Hubbard U or long-range dispersion forces."}, "values": {"volume_Å3_per_atom": 19.26, "density_g_per_cm3": 7.17, "formation_energy_eV_per_atom": -0.585, "band_gap_eV": 0.0, "magnetic_order": "none"}, "structure": {"cell": {"a": 4.39, "c": 9.996}, "sites": [["La", "2a", 0, 0, 0], ["Co", "2a", 0, 0, 0.3341], ["Ge", "2a", 0, 0, 0.5664], ["Ge", "4b", 0, 0.5, 0.2414]], "relaxed_in": "revPBE", "starting_structure": "a measured one from the Crystallography Open Database", "before_relaxation": {"space_group": "I4mm", "cell": {"a": 4.35, "c": 9.868}, "sites": [["La", "2a", 0, 0, 0], ["Co", "2a", 0, 0, 0.3361], ["Ge", "2a", 0, 0, 0.5659], ["Ge", "4b", 0, 0.5, 0.2353]]}}, "measured": ["Measured at an unlisted temperature: a = 4.350 Å and c = 9.868 Å (Pecharsky et al., Physical Review B 47, 11839, 1993; COD 1527923). The relaxed volume is 3.2% larger. In the measured cell, the relaxed fractional coordinates put every atom within 0.05 Å of its measured place."], "notes_on_the_results": {"notes": ["Relaxed LaCoGe₃: space group I4mm, 5 atoms in the primitive cell, 19.26 Å³ per atom, 7.17 g/cm³", "Neighbours: La has 12 Ge (4 at 3.17, 4 at 3.26 and 4 at 3.39 Å) and 5 Co (1 at 3.34 and 4 at 3.52 Å). Co has 5 Ge (1 at 2.32 and 4 at 2.38 Å) and 5 La (1 at 3.34 and 4 at 3.52 Å). Ge1 has 1 Co at 2.32 Å, 4 Ge at 2.81 Å and 4 La at 3.17 Å. Ge2 has 2 Co at 2.38 Å (134° apart), 6 Ge (2 at 2.81 and 4 at 3.10 Å) and 4 La (2 at 3.26 and 2 at 3.39 Å).", "Formation energy: −0.585 eV per atom, from double hcp La (space group P6_3/mmc), ferromagnetic hcp Co (space group P6_3/mmc) and Ge (space group Fd-3m).", "Magnetism: no moments. No lower state came from starting with parallel or opposed spins.", "Band gap (revPBE): none, so it is a metal. The density of states at the Fermi level, averaged over about 0.1 eV, is 0.40 per eV per atom."]}, "run_times": {"this_calculation": ["revPBE single point, 12 runs: from 12 s (5 atoms, 128 k-points, spin-polarised) to 68 s (10 atoms, 256 k-points, spin-polarised, light settings) on 4 vCPUs, summing to 5.2 min.", "revPBE relaxation (5 atoms, 400 k-points, 6 steps): 16 s on 4 vCPUs (AMD EPYC).", "revPBE single point with band energies (5 atoms, 512 k-points, bands at 199 k-points): 26 s on 4 vCPUs (AMD EPYC).", "Together these used 23 vCPU-minutes."]}}